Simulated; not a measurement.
{"formula": "Ba2Tb2Mn4O11", "space_group": "Ibam", "property": "relaxed structure and formation energy", "method": {"name": "r²SCAN+U (U = 1.7 eV on Mn)", "program": "our DFT code", "known_error": "On oxides and halides with a U in our tests, it missed measured formation enthalpies by 0.03 eV per atom and volumes by 1% on average. Its competing phases and elements may have used any of our builds. Put on one zero, their energies agreed within 0.13 meV per atom in nine of ten, but about one magnetic run in fifty ended in another state."}, "notes": ["A learned potential took the relaxation's first steps, and DFT finished it. No distortion of lower symmetry was looked for, except any that an order of spins or orbitals brings, so the crystal may be unstable against one.", "The hull is built from a list of measured and predicted phases of these elements, in the same method. Most of those were relaxed by a learned potential and then loosely by DFT, which in a few left the potential's cell as it was.", "The energies of the metals with a U, and of O₂, F₂ and Cl₂, each have a shift that is fitted to measured formation enthalpies.", "A label such as Mn1 counts that element's sites, in the structure's order.", "The formation energy is relative to bcc Ba, hcp Tb (taken without spin, though weak 5d moments would lower that metal by about 20 meV per atom in r²SCAN with 4f frozen), Mn's fitted energy and O₂'s fitted energy.", "Our list of phases has no other structure of this formula, so none was compared.", "Tb is calculated as trivalent, with its 4f electrons held in the core, so their moment and levels are left out. Its PAW file is pslibrary's, regenerated with an added f projector that was set by agreement with VASP.", "Holding 4f in the core leaves false steps in formation energy from one lanthanide to the next. In our tests against measurement, and relative to La₂O₃, the sesquioxides in plain r²SCAN are bound too weakly by 0.4 eV for each Pr, 0.25 for Nd and 0.1 for Sm, and too strongly by up to 0.1 for Tb to Er and 0.2 for Tm. Gd's and Lu's, with 4f in the valence, are 0.15 and 0.2 too weak on that scale. The steps are smaller in alloys. The energy above the hull mostly cancels these steps. A frozen 4f shell overstates the lanthanides' contraction. In our r²SCAN tests against measured cells, insulators' volumes were typically 2% too large with Pr or Nd and 1 to 2% too small with Dy to Tm, against 0.5% too large with Y, La or Lu. Tb's filled 4f level can really lie above the anions' bands, and narrow the gap greatly. Tb₂O₃'s measured optical gap is 3.8 eV (quoted by Gillen et al., arXiv:1208.0503), while in our test HSE06 gave 5.1 with Tb's 4f shell frozen.", "In our tests on oxides, the gap in r²SCAN with a U missed measured ones by 0.5 eV on average, and was about as often too wide as too narrow.", "r²SCAN+U can choose the wrong magnetic order, or give one to a crystal that really has none."], "caution": "Some of these results are doubtful; see the notes after them.", "structure": {"cell": {"a": 8.189, "b": 15.297, "c": 7.551}, "sites": [["Ba", "8j", 0.2482, 0.2481, 0], ["Tb", "8j", 0.2243, 0.9948, 0], ["Mn", "8g", 0, 0.1248, 0.25], ["Mn", "8g", 0, 0.3881, 0.25], ["O", "4a", 0, 0, 0.25], ["O", "8g", 0, 0.2481, 0.25], ["O", "8j", 0.0276, 0.8837, 0], ["O", "8j", 0.0432, 0.4062, 0], ["O", "16k", 0.2294, 0.4007, 0.2825]], "relaxed_in": "r²SCAN+U (U = 1.7 eV on Mn)", "before_relaxation": {"source": "a calculated one from the Materials Project", "space_group": "Ibam", "cell": {"a": 8.261, "b": 15.567, "c": 7.674}, "sites": [["Ba", "8j", 0.2482, 0.2489, 0], ["Tb", "8j", 0.2238, 0.9965, 0], ["Mn", "8g", 0, 0.1243, 0.25], ["Mn", "8g", 0, 0.3858, 0.25], ["O", "4a", 0, 0, 0.25], ["O", "8g", 0, 0.2486, 0.25], ["O", "8j", 0.0295, 0.8855, 0], ["O", "8j", 0.0442, 0.4088, 0], ["O", "16k", 0.232, 0.4005, 0.2839]]}}, "values": {"formation_energy_eV_per_atom": -2.821, "energy_above_hull_meV_per_atom": 3, "band_gap_eV": 1.58, "gap_is_direct": false, "least_direct_gap_eV": 1.76, "density_g_per_cm3": 6.94, "volume_Å3_per_atom": 12.45, "magnetic_order_without_4f_moments": "antiferromagnetic", "kind_of_order_is_decided_in_this_method": true, "net_moment_without_4f_moments_μB_per_formula_unit": 0.0, "dimensions_of_bonding": 3, "is_polar": false, "nearest_neighbours_Å": {"Mn–O": 1.89, "Tb–O": 2.32, "Ba–O": 2.77}, "neighbours": {"Ba": "11 O at 2.77 to 3.17 Å [1 more O at 3.38 Å]", "Tb": "10 O at 2.32 to 3.02 Å", "Mn1": "6 O (1 at 1.89, 3 at 1.91 and 2 at 2.26 Å) [MnO₆ octahedron, uneven bonds, angles 80 to 100°]", "Mn2": "5 O (2 at 1.90, 2 at 1.94 and 1 at 2.14 Å) [MnO₅ square pyramid]", "O1": "2 Mn at 1.91 Å (180° apart) and 4 Tb at 2.64 Å", "O2": "2 Mn at 1.89 and 2.14 Å (180° apart) and 4 Ba (2 at 2.77 and 2 at 2.80 Å)", "O3": "2 Mn at 1.91 Å (164° apart), 2 Tb at 2.34 and 2.78 Å and 2 Ba at 2.77 and 3.03 Å", "O4": "2 Mn at 1.94 Å (153° apart), 2 Tb at 2.34 and 3.02 Å and 1 Ba at 2.94 Å", "O5": "2 Mn at 1.90 and 2.26 Å, 2 Tb at 2.32 and 2.60 Å and 2 Ba at 2.81 and 3.17 Å"}, "shortest_distances_of_other_pairs_Å": {"Tb–Mn": 3.21, "Ba–Mn": 3.35, "Mn–Mn": 3.42, "Tb–Tb": 3.68, "Ba–Ba": 3.78, "Ba–Tb": 3.78}, "lowest_mixture_of_other_formulas": [{"formula": "BaTbMn2O5", "space_group": "P4/nmm", "share_of_atoms": 0.406, "formation_energy_eV_per_atom": -2.846, "structure_is_from": "the Materials Project"}, {"formula": "TbMnO3", "space_group": "Pnma", "share_of_atoms": 0.301, "formation_energy_eV_per_atom": -3.059, "structure_is_from": "the Materials Project"}, {"formula": "Ba8Mn8O23", "space_group": "Amm2", "share_of_atoms": 0.293, "formation_energy_eV_per_atom": -2.551, "structure_is_from": "the Materials Project"}], "energy_above_that_mixture_meV_per_atom": 3}, "notes_on_the_results": {"notes": ["Through its 11 O, Ba shares faces with 4 Ba, 2 Tb and 6 Mn, edges with 2 Mn, and corners with 4 Ba and 7 Tb. Through its 10 O, Tb shares faces with 2 Ba, 3 Tb and 4 Mn, edges with 1 Tb and 4 Mn, and corners with 7 Ba and 2 Tb. Through its 6 O, Mn1 shares faces with 4 Ba and 4 Tb, and corners with 6 Mn (Mn–O–Mn 159 to 180°). Through its 5 O, Mn2 shares faces with 2 Ba, edges with 2 Ba and 4 Tb, and corners with 5 Mn (Mn–O–Mn 153 to 180°).", "The relaxed crystal is itself among the listed phases, one from the Materials Project, and the Materials Project or the COD lists a sample in its space group.", "Occupations of the d shells' natural orbitals, out of 1 for each spin, with U = 1.7 eV on Mn: Mn1, majority 0.99 × 3, 0.96, 0.46 and minority 0.26, 0.14, 0.11, 0.09, 0.08; Mn2, majority 1.00, 0.99 × 2, 0.95, 0.49 and minority 0.26, 0.13, 0.10, 0.09 × 2.", "The electrons with a U may settle in several states, and this is the lowest that a search found in this cell.", "The band gap is indirect, from the zone-boundary point k = (0.5, 0, 0.5) to a point near k = (0, 0.5, 0). The least direct gap lies at the zone-boundary point k = (0.5, 0.5, 0). Here k is in the reciprocal axes of the conventional cell."]}, "run_times": {"relaxation_and_ground_state": ["The learned potential PET-OMat, first guess at the structure, which DFT may not use (38 atoms): 8 s on 4 vCPUs (Intel Xeon).", "Our DFT code, r²SCAN+U single point, 2 runs (38 atoms, 3×3×3 k-mesh, spin-polarised): 44 to 54 s each on 4 vCPUs (Intel Xeon 6975P-C).", "Our DFT code, r²SCAN+U single point, 4 runs (spin-polarised): from 28 s (38 atoms, 128 k-points) to 1.8 min (38 atoms, 96 k-points) on 16 vCPUs, summing to 3.9 min.", "Our DFT code, r²SCAN+U single point (38 atoms, 96 k-points, spin-polarised): 4 s on one H100 GPU.", "Our DFT code, r²SCAN+U search for the lowest filling of the orbitals, 2 runs (38 atoms, 9 k-points, spin-polarised, light settings): 41 to 66 s each on 4 vCPUs (AMD EPYC).", "Our DFT code, r²SCAN+U relaxation, 4 runs (spin-polarised, 6 steps): from 30 s (38 atoms, 48 k-points) to 1.7 min (76 atoms, 12 k-points) on 16 vCPUs, summing to 4.2 min.", "Our DFT code, r²SCAN+U relaxation (38 atoms, 48 k-points, spin-polarised, 6 steps): 7 s on one H100 GPU.", "Our DFT code, r²SCAN+U single point, 63 runs (spin-polarised): from 13 s (38 atoms, 16 k-points, light settings) to 1.8 min (76 atoms, 32 k-points, light settings) on 16 vCPUs, summing to 46 min.", "Our DFT code, r²SCAN+U relaxation (38 atoms, 3×3×3 k-mesh, spin-polarised, 6 steps): 37 s on 16 vCPUs (AMD EPYC).", "Our DFT code, r²SCAN+U single point with band energies, 3 runs (38 atoms, 96 k-points, spin-polarised): from 69 s (bands at 45 k-points) to 1.7 min (bands at 82 k-points) on 16 vCPUs (AMD EPYC), summing to 4.4 min.", "Together these used 16 vCPU-hours and 11 s of an H100."]}}